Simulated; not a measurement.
{"formula": "Ba2GdInTe5", "space_group": "Cmc2_1", "property": "the band gap in LAK, TASK, mTASK or HLE17, semilocal stand-ins for a hybrid", "method": {"name": "a meta-GGA made for gaps, starting from the crystal as relaxed in r²SCAN+rVV10", "program": "VASP 6.6.1", "settings": {"functional": "TASK"}, "run_in": "TASK", "in_general": "Each meta-GGA is self-consistent on the ground state's structure and magnetic order, without spin–orbit coupling. Against measured gaps, our mean signed errors for s–p semiconductors and for insulators over 4.5 eV were: TASK +0.1 and −0.5 eV, mTASK +0.4 and +0.5, LAK −0.2 and −2.4, HLE17 −0.3 and −1.7, and r²SCAN −0.6 and −2.5. All were low for oxides with empty d shells, and TASK averaged −0.7 in oxides and fluorides. VASP gives the levels, and our own scripts find the band edges. Any check in GPAW calls Libxc through a wrapper of our own for LAK and HLE17, and makes some of its PAW files afresh.", "caveats": ["In an insulator, potentials of this kind put the f levels of Gd too near the Fermi level. So a real gap that involves them usually comes out too small, and is often missing where the shell holds electrons."]}, "notes": ["In an insulator, potentials of this kind put the f levels of Gd too near the Fermi level. So a real gap that involves them usually comes out too small, and is often missing where the shell holds electrons."], "values": {"band_gap_in_TASK_in_eV": 1.5, "excess_of_the_least_direct_gap_over_the_band_gap_in_TASK_in_eV": 0}, "structure": {"cell": {"a": 4.56, "b": 20.265, "c": 14.185}, "sites": [["Ba", "4a", 0, 0.1189, 0], ["Ba", "4a", 0, 0.1298, 0.3659], ["Gd", "4a", 0, 0.2085, 0.6645], ["In", "4a", 0, 0.4438, 0.2485], ["Te", "4a", 0, 0.048, 0.6315], ["Te", "4a", 0, 0.2925, 0.0196], ["Te", "4a", 0, 0.3102, 0.319], ["Te", "4a", 0, 0.3569, 0.6808], ["Te", "4a", 0, 0.4958, 0.9207]], "relaxed_in": "r²SCAN+rVV10", "starting_structure": "a measured one from the Crystallography Open Database"}, "notes_on_the_results": {"notes": ["Band gap in TASK, by VASP, on the structure and in the magnetic order that r²SCAN+rVV10 gave: 1.50 eV, direct. That is in the zone of the magnetic cell, which is twice as large as the crystal's primitive cell and folds its bands.", "Band gap in r²SCAN+rVV10 itself, by our DFT code in the ground state: 1.05 eV, direct.", "Moments within atomic spheres in TASK: Gd 7.09 μB (r²SCAN+rVV10 has 7.02)."]}, "run_times": {"this_calculation": ["VASP, TASK ground state and band-edge search, including its r²SCAN start (36 atoms, 8 k-points, spin-polarised): 4.3 h on 60 vCPUs (Intel Xeon)."]}}